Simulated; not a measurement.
{"formula": "Li3HSe", "space_group": "Pm-3m", "property": "relaxed structure and formation energy", "method": {"name": "r²SCAN", "program": "dft", "known_error": "On compounds other than oxides and halides in our tests, it missed measured formation enthalpies by 0.06 eV per atom and volumes by 1.6% on average. Its competing phases and elements may have used any of our builds. Put on one zero, their energies agreed within 0.13 meV per atom in nine of ten, but about one magnetic run in fifty ended in another state."}, "notes": ["A learned potential took the relaxation's first steps, and DFT finished it. No distortion of lower symmetry was looked for, except any that an order of spins or orbitals brings, so the crystal may be unstable against one.", "The hull is built from a list of measured and predicted phases of these elements, in the same method. Most of those were relaxed by a learned potential and then loosely by DFT, which in a few left the potential's cell as it was.", "The formation energy leaves out zero-point energy, which matters with so much hydrogen.", "The formation energy is relative to bcc Li, H₂ molecules and trigonal Se.", "Our list of phases has no other structure of this formula, so none was compared.", "The gap in r²SCAN is typically 20 to 30% too narrow, by our tests."], "structure": {"cell": {"a": 3.935}, "sites": [["Li", "3c", 0, 0.5, 0.5], ["H", "1b", 0.5, 0.5, 0.5], ["Se", "1a", 0, 0, 0]], "relaxed_in": "r²SCAN", "before_relaxation": {"source": "a calculated one from the Alexandria database", "space_group": "Pm-3m", "cell": {"a": 3.938}, "sites": [["Li", "3c", 0, 0.5, 0.5], ["H", "1b", 0.5, 0.5, 0.5], ["Se", "1a", 0, 0, 0]]}}, "values": {"formation_energy_eV_per_atom": -1.011, "energy_above_hull_meV_per_atom": 34, "cohesive_energy_eV_per_atom": 2.93, "band_gap_eV": 4.23, "gap_is_direct": false, "least_direct_gap_eV": 4.74, "density_g_per_cm3": 2.75, "volume_Å3_per_atom": 12.18, "magnetic_order": "none", "dimensions_of_bonding": 3, "is_polar": false, "nearest_neighbours_Å": {"Li–H": 1.97, "Li–Se": 2.78}, "neighbours": {"Li": "2 H at 1.97 Å (180° apart), 8 Li at 2.78 Å and 4 Se at 2.78 Å [LiH₂Se₄ octahedron]", "H": "6 Li at 1.97 Å", "Se": "12 Li at 2.78 Å"}, "lowest_mixture_of_other_formulas": [{"formula": "Li2Se", "space_group": "Fm-3m", "share_of_atoms": 0.6, "formation_energy_eV_per_atom": -1.429, "structure_is_from": "the Materials Project"}, {"formula": "LiH", "space_group": "Fm-3m", "share_of_atoms": 0.4, "formation_energy_eV_per_atom": -0.468, "structure_is_from": "the Materials Project"}], "energy_above_that_mixture_meV_per_atom": 34}, "notes_on_the_results": {"notes": ["Through its 2 H and 4 Se, Li shares faces with 8 Li, edges with 4 Li, and corners with 22 Li (Li–H/Se–Li 120 to 180°).", "The relaxed crystal is itself among the listed phases, one from Alexandria.", "No moments survive from a start with parallel spins.", "The band gap is indirect, from M to X. The least direct gap lies at X."]}, "run_times": {"relaxation_and_ground_state": ["The learned potential PET-MAD, first guess at the structure, which DFT may not use (5 atoms): 9 s on 4 vCPUs (Intel Xeon).", "r²SCAN single point, 2 runs (5 atoms): 3 s (686 k-points) and 5 s (128 k-points, spin-polarised) on 4 vCPUs (Intel Xeon).", "r²SCAN relaxation (5 atoms, 128 k-points, 4 steps): 5 s on 4 vCPUs (Intel Xeon).", "r²SCAN single point with band energies, 2 runs (5 atoms, 128 k-points): 4 s (bands at 46 k-points) and 4 s (bands at 8 k-points) on 4 vCPUs (Intel Xeon).", "Together these used 2.0 vCPU-minutes."]}}